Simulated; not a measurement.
{"material": "amorphous Hf₅₃Ta₂₅Si₂₂ oxide", "family": "amorphous high-κ oxides", "design": {"base": "Hf", "second": "Si", "second_percent": 22, "third": "Ta", "third_percent": 25, "fourth": null, "fourth_percent": 0, "nitrogen": 0}, "nominal_atomic_percent": {"Hf": 16.96, "O": 68.0, "Si": 7.04, "Ta": 8.0}, "method": "One cell of this glass, which learned potentials quenched from the melt and DFT then relaxed. One cell's values scatter about the glass's. Springs kept the hot anions from pairing. So fast a quench leaves more disorder than a real glass has, and the composition may really crystallise or unmix. VASP then calculated the cells in r²SCAN+rVV10 at one k-point, without spin. A learned potential proposes how the ions follow a strain or a field, and directions in which it slides are pinned. That can leave one cell's modulus a fifth too high. The moduli are Voigt's averages, an upper bound. Neighbours are counted within 1.32 times the cation's usual distance to its three nearest anions, and their means are over the cations. The mean bond length averages each kind of bond's median. The formation energy is from the elements' crystals and molecules, with no correction. The electrons' responses are plain r²SCAN's. The spectrum is of independent electrons on a finer mesh, with the empty bands raised by HSE06's shift. Tauc's line is fitted where α is 30,000 to 200,000 per cm, and no gap is given where it ends well below the cells' lowest transitions. The index is at 633 nm, from ε∞ in a finite field, with that spectrum's dispersion.", "check_against_measurements": {"summary": "Against measurements on dense films and bulk glasses of oxides and oxynitrides, this method's mean error, and its root-mean-square error in a change, were: density 1% low and 5% (45 cases); Young's modulus 18% low and 21% (29 cases); index 1% high and 3% (34 cases); dielectric constant κ 3% low and 37% (76 cases); Tauc gap 13% low and 23% (31 cases, and 1 with no value). Over amorphous materials of all sorts, they were 1% high and 2% for 50 bond lengths, and 1% high and 13% for 53 coordination numbers. No formation energy or thermal conductivity was compared.", "properties": {"density": {"bar": "met", "least_change_taken_as_resolved": "12%"}, "Young's modulus": {"bar": "missed, with an error in a change of 21% (23% among films), against a bar of 11% and 64% for predicting no change", "least_change_taken_as_resolved": "26%"}, "refractive index": {"bar": "missed, with an error in a change of 4.1% among films, against a bar of 3.5% and 19% for predicting no change", "least_change_taken_as_resolved": "7%"}, "dielectric constant κ": {"bar": "missed, with an error in a change of 37% (45% among films), against a bar of 15% and 90% for predicting no change", "least_change_taken_as_resolved": "57%"}, "Tauc gap": {"bar": "missed, with an error in a change of 23%, against a bar of 9% and 39% for predicting no change", "least_change_taken_as_resolved": "26%"}, "mean bond length": {"bar": "missed, with an error in a change of 2.7% among films, against a bar of 2% and 22% for predicting no change", "least_change_taken_as_resolved": "4%"}, "mean coordination number": {"bar": "missed, with an error in a change of 13% (15% among films), against a bar of 10% and 69% for predicting no change", "least_change_taken_as_resolved": "17%"}}}, "atoms_in_the_cell": {"Hf": 17, "O": 68, "Si": 7, "Ta": 8}, "density_g_per_cm3": 7.269, "youngs_modulus_gpa": 114.651, "mean_coordination": 5.656, "mean_bond_length_angstrom": 1.987, "formation_energy_ev_per_atom": -3.361, "static_dielectric_constant": 12.76, "refractive_index": 1.945, "tauc_gap_ev": 5.347, "bulk_modulus_gpa": 98.618, "shear_modulus_gpa": 43.886, "electronic_dielectric_constant": 3.674, "hse06_gap_between_levels_at_gamma_ev": 4.774, "failures": [], "structure_from_the_learned_potential": {"cubic_cell_side_angstrom": 11.015, "positions_angstrom": {"Hf": [[9.974, 8.212, 3.191], [8.103, 4.111, 8.725], [0.727, 2.313, 5.68], [7.944, 3.399, 5.52], [4.747, 7.972, 4.185], [3.075, 5.585, 9.299], [6.694, 0.049, 3.602], [3.338, 10.692, 6.122], [0.486, 2.842, 10.382], [7.916, 10.139, 8.599], [7.747, 8.241, 5.583], [10.239, 4.053, 3.3], [7.53, 5.797, 2.994], [4.455, 6.191, 1.284], [5.385, 5.121, 6.187], [1.207, 5.846, 1.542], [9.227, 5.313, 0.349]], "O": [[1.448, 2.045, 0.945], [7.868, 1.231, 4.996], [3.288, 9.362, 4.695], [6.545, 0.508, 7.988], [1.594, 1.193, 9.539], [7.664, 3.804, 10.794], [9.733, 6.074, 2.353], [4.074, 1.308, 7.681], [3.931, 10.48, 10.657], [0.004, 4.238, 1.091], [1.247, 9.795, 0.989], [4.727, 5.098, 10.488], [0.753, 7.721, 2.074], [2.385, 0.299, 2.781], [0.669, 2.348, 3.47], [8.05, 0.724, 2.272], [6.425, 1.71, 0.348], [0.532, 9.38, 3.863], [3.765, 6.588, 5.276], [9.925, 2.992, 5.051], [7.439, 4.848, 6.901], [8.605, 3.602, 2.125], [0.947, 8.816, 6.963], [3.037, 5.541, 2.717], [2.536, 7.366, 8.569], [5.636, 1.721, 3.34], [5.346, 4.163, 1.65], [5.176, 0.381, 5.682], [10.326, 6.926, 7.77], [1.144, 6.544, 5.739], [0.826, 5.23, 3.531], [3.51, 8.241, 2.456], [10.174, 0.656, 6.175], [9.369, 8.648, 9.693], [7.882, 8.079, 7.774], [8.817, 10.01, 4.154], [6.239, 9.302, 4.657], [2.927, 10.028, 8.072], [6.451, 4.276, 4.215], [4.254, 5.169, 7.729], [8.061, 7.593, 3.664], [4.024, 4.156, 4.886], [1.775, 4.193, 9.663], [8.66, 2.574, 7.433], [2.036, 0.891, 5.549], [6.001, 2.782, 6.332], [6.86, 9.921, 10.289], [8.198, 10.096, 6.527], [0.214, 2.297, 7.71], [1.714, 3.976, 5.813], [9.873, 7.857, 5.418], [8.454, 6.079, 9.444], [8.794, 4.958, 4.432], [4.074, 2.259, 10.275], [5.148, 7.798, 0.215], [3.153, 2.738, 2.787], [7.522, 6.036, 1.057], [6.21, 6.937, 5.645], [9.424, 0.379, 8.711], [0.899, 9.166, 9.588], [2.66, 6.349, 0.262], [5.761, 10.036, 2.124], [9.593, 9.038, 1.395], [9.731, 1.723, 0.09], [9.906, 3.996, 9.689], [6.205, 3.356, 8.884], [10.835, 6.699, 10.969], [5.613, 6.649, 2.914]], "Si": [[0.081, 7.523, 6.44], [1.829, 8.783, 8.351], [8.891, 0.024, 5.398], [5.605, 1.346, 6.958], [9.866, 1.473, 7.642], [1.855, 1.811, 2.453], [9.058, 7.383, 8.692]], "Ta": [[10.946, 8.609, 0.159], [3.313, 0.777, 9.404], [5.428, 9.583, 0.366], [5.632, 3.337, 10.624], [8.209, 2.065, 1.016], [4.84, 3.355, 3.304], [2.342, 5.381, 4.75], [1.987, 9.453, 2.707]]}}, "structure_relaxed_by_dft": {"cubic_cell_side_angstrom": 10.962, "positions_angstrom": {"Hf": [[9.903, 8.151, 3.172], [8.039, 4.075, 8.684], [0.728, 2.324, 5.657], [7.917, 3.395, 5.489], [4.758, 7.947, 4.157], [3.045, 5.559, 9.239], [6.592, 0.086, 3.679], [3.356, 10.66, 6.075], [0.452, 2.793, 10.324], [7.915, 10.08, 8.575], [7.721, 8.192, 5.571], [10.196, 4.048, 3.276], [7.489, 5.751, 2.982], [4.485, 6.204, 1.233], [5.365, 5.085, 6.154], [1.231, 5.79, 1.465], [9.158, 5.279, 0.342]], "O": [[1.417, 1.986, 0.923], [7.849, 1.22, 5.015], [3.294, 9.341, 4.634], [6.552, 0.501, 7.933], [1.534, 1.141, 9.466], [7.605, 3.756, 10.749], [9.651, 6.047, 2.334], [4.075, 1.286, 7.637], [3.93, 10.444, 10.62], [10.943, 4.197, 1.098], [1.216, 9.784, 1.015], [4.71, 5.09, 10.396], [0.761, 7.663, 2.023], [2.368, 0.283, 2.798], [0.653, 2.331, 3.456], [7.965, 0.739, 2.337], [6.332, 1.672, 0.377], [0.543, 9.261, 3.874], [3.752, 6.576, 5.229], [9.88, 2.982, 5.026], [7.408, 4.838, 6.879], [8.518, 3.599, 2.153], [0.887, 8.797, 6.933], [3.071, 5.462, 2.663], [2.536, 7.317, 8.438], [5.568, 1.753, 3.321], [5.354, 4.157, 1.599], [5.192, 0.416, 5.619], [10.266, 6.856, 7.73], [1.145, 6.537, 5.684], [0.83, 5.239, 3.462], [3.501, 8.151, 2.42], [10.173, 0.664, 6.151], [9.339, 8.602, 9.635], [7.814, 8.025, 7.755], [8.813, 9.946, 4.134], [6.213, 9.274, 4.718], [2.922, 9.975, 8.005], [6.424, 4.255, 4.19], [4.217, 5.113, 7.683], [7.99, 7.57, 3.634], [3.996, 4.141, 4.869], [1.748, 4.179, 9.687], [8.619, 2.555, 7.397], [2.061, 0.919, 5.515], [5.978, 2.799, 6.291], [6.892, 9.953, 10.297], [8.241, 10.029, 6.52], [0.221, 2.333, 7.696], [1.704, 3.989, 5.782], [9.806, 7.779, 5.379], [8.388, 6.037, 9.412], [8.778, 4.97, 4.441], [4.0, 2.258, 10.209], [5.18, 7.812, 0.185], [3.111, 2.732, 2.739], [7.439, 6.004, 1.032], [6.183, 6.895, 5.605], [9.421, 0.379, 8.695], [0.951, 9.092, 9.568], [2.684, 6.382, 0.22], [5.71, 9.964, 2.206], [9.527, 8.993, 1.387], [9.647, 1.705, 0.128], [9.834, 3.958, 9.649], [6.159, 3.282, 8.823], [10.781, 6.638, 10.904], [5.586, 6.602, 2.903]], "Si": [[0.067, 7.478, 6.404], [1.822, 8.739, 8.284], [8.894, 0.013, 5.371], [5.606, 1.362, 6.932], [9.838, 1.473, 7.616], [1.827, 1.778, 2.434], [9.002, 7.329, 8.653]], "Ta": [[10.904, 8.565, 0.176], [3.267, 0.749, 9.35], [5.445, 9.595, 0.406], [5.568, 3.307, 10.568], [8.119, 2.049, 1.048], [4.779, 3.393, 3.254], [2.337, 5.377, 4.694], [1.992, 9.376, 2.714]]}}, "run_times": ["melt and quench on the learned potential PET-MAD-S 1.6, 6 runs (100 atoms): 3,457 to 8,215 s each on 4 vCPUs (AMD EPYC, Intel Xeon).", "r²SCAN+rVV10 relaxation in VASP, 6 runs (100 atoms): 339 to 1,239 s each on 16 vCPUs (AMD EPYC, Intel Xeon).", "r²SCAN response to a field in VASP, 4 runs (100 atoms): 1,122 to 2,205 s each on 16 vCPUs (AMD EPYC, Intel Xeon).", "r²SCAN+rVV10 force constants in VASP, 4 runs (100 atoms): 500 to 750 s each on 16 vCPUs (AMD EPYC, Intel Xeon).", "r²SCAN+rVV10 elastic constants in VASP, 6 runs (100 atoms): 947 to 1,450 s each on 16 vCPUs (AMD EPYC, Intel Xeon).", "HSE06 levels in VASP, 4 runs (100 atoms): 115 to 395 s each on 16 vCPUs (AMD EPYC, Intel Xeon).", "r²SCAN optical spectrum in VASP, 4 runs (100 atoms): 508 to 779 s each on 16 vCPUs (AMD EPYC)."]}